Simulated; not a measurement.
{"formula": "Ca2Pd2Sn3", "space_group": "C2/m", "property": "electric field gradients and quadrupole couplings", "method": {"name": "r²SCAN", "program": "our DFT code", "known_error": "In our tests on 74 crystals, 83 quadrupole couplings of various elements lay typically 10% from the measured ones, and within 25% four times in five, though small ones can be far off."}, "notes": ["The gradients are for atoms at rest. Vzz is the tensor's principal value of largest size. A coupling is the size of eQVzz/h, for the isotope's tabulated quadrupole moment Q (Stone, IAEA, INDC(NDS)-0833, 2021). A site's number counts its element's sites in the structure's order.", "Spin–orbit coupling is left out, which can move the gradients at and beside Sn. In our tests it moved some heavy elements' by next to nothing, and Bi's in Bi₂Se₃ by over half.", "The gradient at Pd is what is left of large parts that cancel. In our repeats of gradients over 0.3 × 10²¹ V/m² that passed our other checks, our DFT code's and VASP's sizes differed by over a quarter at 3 of 36 sites of Pd and 12 of 55 of Pt."], "caution": "Some of these results are doubtful; see the notes after them.", "structure": {"cell": {"a": 10.981, "b": 4.397, "c": 7.445, "beta": 115.55}, "sites": [["Ca", "4i", 0.3518, 0, 0.2106], ["Pd", "4i", 0.3678, 0, 0.7791], ["Sn", "2a", 0, 0, 0], ["Sn", "4i", 0.1249, 0, 0.4541]], "relaxed_in": "r²SCAN", "starting_structure": "a calculated one from the Alexandria database"}, "values": {"sites": {"Ca": {"Vzz_1e21_V_per_m2": -1.6, "asymmetry": 0.56, "Vzz_axis": "towards a neighbouring Pd", "isotope": "43Ca", "quadrupole_coupling_size_MHz": 1.58, "highest_NQR_line_MHz": 0.327}, "Pd": {"Vzz_1e21_V_per_m2": 2.11, "asymmetry": 0.82, "isotope": "105Pd", "quadrupole_coupling_size_MHz": 33.7, "highest_NQR_line_MHz": 9.18}, "Sn1": {"Vzz_1e21_V_per_m2": 16.9, "asymmetry": 0.13}, "Sn2": {"Vzz_1e21_V_per_m2": 12.9, "asymmetry": 0.0}}}, "ground_state": {"method": "r²SCAN", "program": "our DFT code", "energy_above_hull_meV_per_atom": 71, "magnetic_order": "none"}, "notes_on_the_results": {"notes": ["At Pd, Sn1 and Sn2, a coarser mesh of k-points may change the gradient by up to a quarter, or by 0.04 × 10²¹ V/m² where it is small.", "Where the asymmetry is near 1, Vzz's sign and axis say little."]}, "run_times": {"this_property": ["Our DFT code, r²SCAN single point with electric field gradients, 2 runs (7 atoms): 17 s (1,323 k-points) and 29 s (2,673 k-points) on 16 vCPUs (AMD EPYC)."]}}